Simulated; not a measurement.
{"series": "AlN with 8 X on cation sites and 8 Si on cation sites, in a cell of 48 formula units, as a film at -2% strain", "what_changes": "the element X", "about": "These values are gathered from the members' own records, and the series may have further members that aren't given here. A pair of members is compared in the methods that have both. The methods disagree on it if two put it in opposite orders, each by more than any stated margin, and it's otherwise too close to tell if one is within that margin. Signs are counted likewise. A percentage is null where the mean size is within the margin. Agreement between methods doesn't show that they're right.", "quantities": [{"quantity": "the wurtzite phase's gap, in eV", "methods_and_checks": ["DFT, from structures that the learned potential PET-MAD proposed. Each semilocal functional has its own relaxations, and any other method is a single point on those of r²SCAN+rVV10. A film is a bulk cell, strained from its own composition's stress-free wurtzite phase. The gap counts a defect's level. The nearest checks against measurements follow. The HSE06 gap, against AlScN, AlBN, AlYN and ZnMgO films: 12% off on 13 values (mark 10%); the changes are 39% off; 7 of 8 go the right way. This missed our marks."], "members": [{"member": "Mg", "r²SCAN+rVV10": 3.61, "r²SCAN": 3.61, "PBEsol": 2.93, "LDA": 3.16, "HSE06": 4.42}, {"member": "Ca", "r²SCAN+rVV10": 3.05, "r²SCAN": 3.06, "PBEsol": 2.49, "LDA": 2.7, "HSE06": 3.82}, {"member": "Zn", "r²SCAN+rVV10": 3.14, "r²SCAN": 3.15, "PBEsol": 2.54, "LDA": 2.79, "HSE06": 4.02}], "agreement": {"margin": 0.03, "all methods": {"on_each_member's_sign": {"agree": 3, "disagree": 0}, "on_each_pair's_order": {"agree": 3, "disagree": 0}}, "r²SCAN against r²SCAN+rVV10": {"on_each_member's_sign": {"agree": 3, "disagree": 0}, "on_each_pair's_order": {"agree": 3, "disagree": 0}, "mean_difference": 0.00667, "mean_absolute_difference_as_percent_of_the_mean_size": 0.2, "mean_absolute_difference_in_changes_between_members_as_percent_of_their_mean_size": 1.8}, "PBEsol against r²SCAN+rVV10": {"on_each_member's_sign": {"agree": 3, "disagree": 0}, "on_each_pair's_order": {"agree": 3, "disagree": 0}, "mean_difference": -0.613, "mean_absolute_difference_as_percent_of_the_mean_size": 18.8, "mean_absolute_difference_in_changes_between_members_as_percent_of_their_mean_size": 21.4}, "LDA against r²SCAN+rVV10": {"on_each_member's_sign": {"agree": 3, "disagree": 0}, "on_each_pair's_order": {"agree": 3, "disagree": 0}, "mean_difference": -0.383, "mean_absolute_difference_as_percent_of_the_mean_size": 11.7, "mean_absolute_difference_in_changes_between_members_as_percent_of_their_mean_size": 17.9}, "HSE06 against r²SCAN+rVV10": {"on_each_member's_sign": {"agree": 3, "disagree": 0}, "on_each_pair's_order": {"agree": 3, "disagree": 0}, "mean_difference": 0.82, "mean_absolute_difference_as_percent_of_the_mean_size": 25.1, "mean_absolute_difference_in_changes_between_members_as_percent_of_their_mean_size": 19.6}}}, {"quantity": "the barrier to uniform reversal by the layered hexagonal structure, in meV per formula unit", "methods_and_checks": ["DFT, from structures that the learned potential PET-MAD proposed. Each semilocal functional has its own relaxations, and any other method is a single point on those of r²SCAN+rVV10. A film is a bulk cell, strained from its own composition's stress-free wurtzite phase. A barrier is its top over the starting state, so it leaves out the larger climb from any lower structure on the way. Barriers have no measured values. The nearest checks against measurements follow, for r²SCAN+rVV10. The steepest slope of a uniform reversal's energy against its polarisation, in stress-free cells, against alloy films' coercive fields: 4.0 times as large on 9 values (mark 50%). This missed our marks. In clamped AlScN it's 6 times. Films switch by nuclei and moving walls. That slope's relative changes, against those of coercive fields: the changes are 39% off; 12 of 14 go the right way. This met our marks."], "members": [{"member": "Mg", "r²SCAN+rVV10": 576.9, "r²SCAN": 575.5, "PBEsol": 541.0, "LDA": 554.6, "HSE06": 574.3}, {"member": "Ca", "r²SCAN+rVV10": 585.6, "r²SCAN": 581.2, "PBEsol": 547.1, "LDA": 562.0, "HSE06": 585.1}, {"member": "Zn", "r²SCAN+rVV10": 633.4, "r²SCAN": 626.3, "PBEsol": 599.4, "LDA": 621.0, "HSE06": 632.7}], "agreement": {"margin": 2.0, "all methods": {"on_each_member's_sign": {"agree": 3, "disagree": 0}, "on_each_pair's_order": {"agree": 3, "disagree": 0}}, "r²SCAN against r²SCAN+rVV10": {"on_each_member's_sign": {"agree": 3, "disagree": 0}, "on_each_pair's_order": {"agree": 3, "disagree": 0}, "mean_difference": -4.3, "mean_absolute_difference_as_percent_of_the_mean_size": 0.7, "mean_absolute_difference_in_changes_between_members_as_percent_of_their_mean_size": 10.1}, "PBEsol against r²SCAN+rVV10": {"on_each_member's_sign": {"agree": 3, "disagree": 0}, "on_each_pair's_order": {"agree": 3, "disagree": 0}, "mean_difference": -36.1, "mean_absolute_difference_as_percent_of_the_mean_size": 6.0, "mean_absolute_difference_in_changes_between_members_as_percent_of_their_mean_size": 8.0}, "LDA against r²SCAN+rVV10": {"on_each_member's_sign": {"agree": 3, "disagree": 0}, "on_each_pair's_order": {"agree": 3, "disagree": 0}, "mean_difference": -19.4, "mean_absolute_difference_as_percent_of_the_mean_size": 3.2, "mean_absolute_difference_in_changes_between_members_as_percent_of_their_mean_size": 19.8}, "HSE06 against r²SCAN+rVV10": {"on_each_member's_sign": {"agree": 3, "disagree": 0}, "on_each_pair's_order": {"agree": 3, "disagree": 0}, "mean_difference": -1.27, "mean_absolute_difference_as_percent_of_the_mean_size": 0.2, "mean_absolute_difference_in_changes_between_members_as_percent_of_their_mean_size": 3.7}}}, {"quantity": "the barrier on the lowest free path found, in meV per formula unit", "methods_and_checks": ["DFT, from structures that the learned potential PET-MAD proposed. Each semilocal functional has its own relaxations, and any other method is a single point on those of r²SCAN+rVV10. A film is a bulk cell, strained from its own composition's stress-free wurtzite phase. A barrier is its top over the starting state, so it leaves out the larger climb from any lower structure on the way. On a free path the rows of atoms needn't reverse in step, so its barrier depends on the cell's size. The main method is r²SCAN+rVV10. The other methods have only the saddle that is highest in the main one. Barriers have no measured values. The nearest checks against measurements follow, for r²SCAN+rVV10. The steepest slope of a uniform reversal's energy against its polarisation, in stress-free cells, against alloy films' coercive fields: 4.0 times as large on 9 values (mark 50%). This missed our marks. In clamped AlScN it's 6 times. Films switch by nuclei and moving walls. That slope's relative changes, against those of coercive fields: the changes are 39% off; 12 of 14 go the right way. This met our marks."], "members": [{"member": "Mg", "r²SCAN+rVV10": 89.1, "r²SCAN": 85.6, "PBEsol": 87.5, "LDA": 90.8, "HSE06": 87.3}, {"member": "Ca", "r²SCAN+rVV10": 67.0, "r²SCAN": 63.4, "PBEsol": 66.5, "LDA": 69.6, "HSE06": 64.2}, {"member": "Zn", "r²SCAN+rVV10": 97.4, "r²SCAN": 92.9, "PBEsol": 94.8, "LDA": 99.3, "HSE06": 93.9}], "agreement": {"margin": 2.0, "all methods": {"on_each_member's_sign": {"agree": 3, "disagree": 0}, "on_each_pair's_order": {"agree": 3, "disagree": 0}}, "r²SCAN against r²SCAN+rVV10": {"on_each_member's_sign": {"agree": 3, "disagree": 0}, "on_each_pair's_order": {"agree": 3, "disagree": 0}, "mean_difference": -3.87, "mean_absolute_difference_as_percent_of_the_mean_size": 4.6, "mean_absolute_difference_in_changes_between_members_as_percent_of_their_mean_size": 3.3}, "PBEsol against r²SCAN+rVV10": {"on_each_member's_sign": {"agree": 3, "disagree": 0}, "on_each_pair's_order": {"agree": 3, "disagree": 0}, "mean_difference": -1.57, "mean_absolute_difference_as_percent_of_the_mean_size": 1.9, "mean_absolute_difference_in_changes_between_members_as_percent_of_their_mean_size": 6.9}, "LDA against r²SCAN+rVV10": {"on_each_member's_sign": {"agree": 3, "disagree": 0}, "on_each_pair's_order": {"agree": 3, "disagree": 0}, "mean_difference": 2.07, "mean_absolute_difference_as_percent_of_the_mean_size": 2.4, "mean_absolute_difference_in_changes_between_members_as_percent_of_their_mean_size": 3.0}, "HSE06 against r²SCAN+rVV10": {"on_each_member's_sign": {"agree": 3, "disagree": 0}, "on_each_pair's_order": {"agree": 3, "disagree": 0}, "mean_difference": -2.7, "mean_absolute_difference_as_percent_of_the_mean_size": 3.2, "mean_absolute_difference_in_changes_between_members_as_percent_of_their_mean_size": 5.6}}}, {"quantity": "the polarisation that reverses by the layered hexagonal structure, in μC/cm²", "methods_and_checks": ["DFT, from structures that the learned potential PET-MAD proposed. Each semilocal functional has its own relaxations, and any other method is a single point on those of r²SCAN+rVV10. A film is a bulk cell, strained from its own composition's stress-free wurtzite phase. The nearest checks against measurements follow, for r²SCAN+rVV10. The polarisation, against the remanent one of AlScN, AlBN, AlYN, AlGdN, GaScN and ZnMgO films: 7% off on 15 values (mark 10%); the changes are 37% off; 6 of 6 go the right way. This met our marks."], "members": [{"member": "Mg", "r²SCAN+rVV10": 144.2, "r²SCAN": 143.7, "PBEsol": 143.3, "LDA": 145.8}, {"member": "Ca", "r²SCAN+rVV10": 136.7, "r²SCAN": 136.1, "PBEsol": 136.1, "LDA": 138.5}, {"member": "Zn", "r²SCAN+rVV10": 147.4, "r²SCAN": 146.9, "PBEsol": 146.9, "LDA": 149.6}], "agreement": {"margin": 0.3, "all methods": {"on_each_member's_sign": {"agree": 3, "disagree": 0}, "on_each_pair's_order": {"agree": 3, "disagree": 0}}, "r²SCAN against r²SCAN+rVV10": {"on_each_member's_sign": {"agree": 3, "disagree": 0}, "on_each_pair's_order": {"agree": 3, "disagree": 0}, "mean_difference": -0.533, "mean_absolute_difference_as_percent_of_the_mean_size": 0.4, "mean_absolute_difference_in_changes_between_members_as_percent_of_their_mean_size": 0.9}, "PBEsol against r²SCAN+rVV10": {"on_each_member's_sign": {"agree": 3, "disagree": 0}, "on_each_pair's_order": {"agree": 3, "disagree": 0}, "mean_difference": -0.667, "mean_absolute_difference_as_percent_of_the_mean_size": 0.5, "mean_absolute_difference_in_changes_between_members_as_percent_of_their_mean_size": 3.7}, "LDA against r²SCAN+rVV10": {"on_each_member's_sign": {"agree": 3, "disagree": 0}, "on_each_pair's_order": {"agree": 3, "disagree": 0}, "mean_difference": 1.87, "mean_absolute_difference_as_percent_of_the_mean_size": 1.3, "mean_absolute_difference_in_changes_between_members_as_percent_of_their_mean_size": 5.6}}}]}